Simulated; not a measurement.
{"formula": "Ni3PdN", "space_group": "Pm-3m", "property": "magnetic ground state among collinear orders", "method": {"name": "r²SCAN", "program": "dft", "known_error": "On metals of V to Ni other than oxides and halides in our tests, it told rightly whether a magnet has a net moment or is an antiferromagnet in 82 of 96, made strong magnets' net moments 14% too large on average, and gave moments to 13 of 22 that have no magnetic order. Its competing phases and elements may have used any of our builds. Put on one zero, their energies agreed within 0.13 meV per atom in nine of ten, but about one magnetic run in fifty ended in another state."}, "notes": ["The moments are spins alone, and a site's is that within a sphere whose radius is about 0.4 of its atom's shortest bond.", "Moments that are too large can reverse the polarisation's sign, as they do in iron.", "In our tests r²SCAN made most magnetic metals' net moments too large, a few by over half. A weak moment can be several times too large, and even a large one may not be real."], "caution": "Some of these results are doubtful; see the notes after them.", "structure": {"cell": {"a": 3.765}, "sites": [["Ni", "3c", 0, 0.5, 0.5], ["Pd", "1a", 0, 0, 0], ["N", "1b", 0.5, 0.5, 0.5]], "relaxed_in": "r²SCAN", "starting_structure": "a calculated one from the Alexandria database"}, "values": {"magnetic_order": "ferromagnetic", "kind_of_order_is_decided_in_this_method": true, "net_moment_μB_per_formula_unit": 1.91, "magnetisation_T": 0.42, "site_moments_μB": {"Ni": 0.53, "Pd": 0.25, "N": 0.08}, "spin_polarisation_at_fermi_level_percent": -67, "list_of_orders": [{"order": "parallel spins", "energy_meV_per_magnetic_atom": 0}, {"order": "spins opposed in all of the bridged Ni–Ni pairs at 3.77 Å (0.3 μB on only 1/3 of the Ni and 0.1 μB on Pd)", "energy_meV_per_magnetic_atom": 20}, {"order": "spins opposed in 1/4 of the Ni–Ni pairs at 2.66 Å and half of the bridged Ni–Ni pairs at 3.77 Å (0.2 μB on Ni and 0.1 μB on Pd)", "energy_meV_per_magnetic_atom": 22}]}, "ground_state": {"method": "r²SCAN", "program": "dft", "energy_above_hull_meV_per_atom": 0}, "notes_on_the_results": {"notes": ["By their coarse meshes of k-points, the list's energies can be several meV off.", "The polarisation is averaged over about 0.1 eV, and is negative since it favours the minority spin.", "The crystal's relaxation began in space group Imma with 10 atoms in the primitive cell, and ended within 0.03 Å of the higher symmetry of space group Pm-3m.", "The pairs that N bridges at over 140° are Ni–N–Ni at 3.77 Å (180°).", "This is the lowest state found from 12 collinear starts. The list's distances and energies, per Ni, are from rougher runs with fewer k-points, on the structure relaxed from parallel spins. With the two compared states relaxed and with the full k-points, the best other state lies 18.8 meV per Ni higher. The list leaves out the state without moments, which lies at +22."]}}